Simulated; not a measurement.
{"formula": "C15H15AsMoO3Si", "space_group": "P-1", "property": "refractive index and optical absorption", "method": {"name": "r²SCAN+rVV10 by independent particles, moved to HSE06's gap, without excitons, local fields, phonons or spin–orbit coupling", "program": "dft", "known_error": "In our tests on three crystals of molecules or rare-gas atoms the refractive index was 6 to 9% too high, partly because their relaxed cells are denser than the measured ones."}, "notes": ["The onsets rest on HSE06's gap, which is too narrow in such crystals, and leave out excitons, which lower a real edge and so take back much of that error, or reverse it. In our two tests, that gap lay 0.3 and 0.4 eV above the measured edge of absorption.", "Coordinates of k are in the reciprocal axes of the conventional cell.", "The remaining notes are on the crystal's structure and ground state.", "In a crystal of molecules, the gap in r²SCAN+rVV10 was typically 35 to 45% narrower than by G₀W₀ in our tests."], "structure": {"cell": {"a": 6.896, "b": 10.624, "c": 11.286, "alpha": 70.33, "beta": 87.66, "gamma": 83.22}, "sites": [["Mo", "2i", 0.0204, 0.1743, 0.2726], ["H", "2i", 0.0686, 0.4609, 0.7273], ["H", "2i", 0.0684, 0.6119, 0.1358], ["H", "2i", 0.0638, 0.6751, 0.2625], ["H", "2i", 0.1523, 0.3632, 0.5241], ["H", "2i", 0.1972, 0.2111, 0.9034], ["H", "2i", 0.2262, 0.9806, 0.8978], ["H", "2i", 0.2756, 0.5042, 0.5106], ["H", "2i", 0.3068, 0.7867, 0.0914], ["H", "2i", 0.3548, 0.8235, 0.2927], ["H", "2i", 0.3578, 0.1728, 0.4497], ["H", "2i", 0.365, 0.9634, 0.4132], ["H", "2i", 0.4107, 0.3477, 0.5263], ["H", "2i", 0.3592, 0.5364, 0.7274], ["H", "2i", 0.4652, 0.374, 0.7358], ["H", "2i", 0.4902, 0.4337, 0.8629], ["Si", "2i", 0.2848, 0.4632, 0.3089], ["C", "2i", 0.0666, 0.5833, 0.2384], ["C", "2i", 0.1135, 0.9897, 0.6733], ["C", "2i", 0.1256, 0.7699, 0.6002], ["C", "2i", 0.1942, 0.7388, 0.8453], ["C", "2i", 0.2315, 0.1264, 0.9887], ["C", "2i", 0.2478, -0.0023, 0.9854], ["C", "2i", 0.263, 0.1515, 0.1015], ["C", "2i", 0.2804, 0.4142, 0.4838], ["C", "2i", 0.2844, 0.3077, 0.2636], ["C", "2i", 0.2934, 0.8877, 0.0955], ["C", "2i", 0.3091, 0.0395, 0.2136], ["C", "2i", 0.3218, 0.9077, 0.2069], ["C", "2i", 0.3347, 0.0551, 0.3338], ["C", "2i", 0.3329, 0.1782, 0.3537], ["C", "2i", 0.4865, 0.4625, 0.7604], ["As", "2i", 0.2289, 0.3367, 0.0944], ["O", "2i", 0.1925, 0.0857, 0.6474], ["O", "2i", 0.2149, 0.7387, 0.5225], ["O", "2i", 0.3136, 0.6865, 0.921]], "relaxed_in": "r²SCAN+rVV10", "starting_structure": "a measured one from the Crystallography Open Database"}, "values": {"refractive_index_at_long_wavelengths": 1.98, "electronic_permittivity": 3.93, "refractive_index_at_589_nm": 2.1, "refractive_index_at_589_nm_by_polarisation": {"at 46° from a": 2.03, "at 25° from b": 2.12, "at 34° from c": 2.15}, "birefringence_at_long_wavelengths": 0.112, "birefringence_at_589_nm": 0.123, "abbe_number": null, "onset_of_direct_absorption_at_1_per_μm_eV": 2.74, "onset_above_band_gap_eV": 0.0, "onset_of_direct_absorption_at_10_per_μm_eV": 3.15, "direct_absorption_at_589_nm_per_μm": 0, "efficiency_of_an_ideal_solar_cell_0.5_μm_thick_by_direct_absorption_percent": 7.2}, "ground_state": {"method": "r²SCAN+rVV10", "program": "dft", "energy_above_hull_meV_per_atom": 317, "magnetic_order": "none"}, "notes_on_the_results": {"notes": ["Every transition is moved up by 0.64 eV, which makes the least direct gap 2.74 eV, as in HSE06. That is also its band gap.", "The transition across r²SCAN+rVV10's least direct gap, at the zone-boundary point k = (0.5, 0, 0), is weak: its Kane energy 2|p|²/m is 0.06 eV, as a mean over polarisations. The first transition at that point whose mean Kane energy is 1 eV or more lies 2.04 eV higher.", "Some polarisation reaches 1 per μm at 2.74 eV, and each has done so by 3.08 eV. But they don't all reach it at once until 3.80 eV.", "Up to 10 eV, the mean ε₂, smoothed by 0.1 eV, has 5 peaks, of which the lowest in energy and the most prominent are 2.6 at 3.3 eV, 2.8 at 3.9 eV, 6.1 at 4.9 eV and 3.9 at 5.7 eV.", "The mean index rises by 0.1285 from 656 to 486 nm, for an Abbe number of 8.6, which doesn't count, since the crystal absorbs at or near those wavelengths.", "Sunlight (AM1.5G) offers 3.6 mA/cm² above the band gap of 2.74 eV, of which a film 500 nm thick on a mirror, with no reflection at its front, absorbs 3.2. With only the radiative loss of a perfect absorber with that gap, a film's efficiency would be 7.2%.", "The remaining notes are on the crystal's structure and ground state.", "Its volume ends 5% smaller than in the measured structure from which it began. The calculation leaves out thermal and zero-point expansion."]}, "run_times": {"this_property": ["HSE06 single point with band energies (72 atoms, 12 k-points, bands at 4 k-points): 65 s on 32 vCPUs (Intel Xeon).", "r²SCAN+rVV10 single point with independent-particle optics (72 atoms, 24 k-points, 317 bands, k·p interpolation between the k-points): 1.7 min on 16 vCPUs (Intel Xeon).", "r²SCAN+rVV10 single point with independent-particle optics (72 atoms, 24 k-points, 1 k-point for the optics, 105 empty bands): 45 s on 16 vCPUs (Intel Xeon).", "Together these used 74 vCPU-minutes."]}}